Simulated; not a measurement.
{"formula": "ThH2Br2", "space_group": "R-3m", "property": "spin–orbit splittings at the band edges", "method": {"name": "r²SCAN with spin–orbit coupling", "program": "dft", "known_error": "In our tests on 11 semiconductors with no atom heavier than tellurium, r²SCAN's split-off energies were typically 5% under the measured ones (in Carrier and Wei, arXiv:cond-mat/0403409), while its gaps are usually too narrow, and its spin splittings have had only one test against measurement (Sakano et al., arXiv:1205.3005)."}, "notes": ["The bands, and so the gap, were made self-consistent with spin–orbit coupling, with no atom moved.", "The crystal has an inversion, which with time reversal keeps every level twofold, so no band's spins are split.", "Coordinates of k are in the reciprocal axes of the conventional cell.", "The remaining notes are on the crystal's structure and ground state.", "The gap in r²SCAN+rVV10 is typically 20 to 30% too narrow, by our tests.", "With spin–orbit coupling a gap in r²SCAN+rVV10 is usually too narrow, so it needn't be nearer the real one than the gap without."], "values": {"r²SCAN_gap_without_the_coupling_eV": 3.32, "r²SCAN_gap_with_the_coupling_eV": 3.13, "valence_top_at": "zone-boundary point k = (0, 0.5, 1)", "conduction_bottom_at": "zone-boundary point k = (0, 0, 1.5)", "valence_spin_splitting_meV": 0, "valence_spin_splitting_coefficient_α_eV_Å": 0, "conduction_spin_splitting_meV": 0, "conduction_spin_splitting_coefficient_α_eV_Å": 0}, "structure": {"cell": {"a": 3.852, "c": 24.467}, "sites": [["Th", "3a", 0, 0, 0], ["H", "6c", 0, 0, 0.3149], ["Br", "6c", 0, 0, 0.4234]], "relaxed_in": "r²SCAN+rVV10", "starting_structure": "a calculated one from the Alexandria database"}, "ground_state": {"method": "r²SCAN+rVV10", "program": "dft", "energy_above_hull_meV_per_atom": 0, "magnetic_order": "none"}, "notes_on_the_results": {"notes": ["Without the coupling, neither edge is a threefold level that lies clear of the other bands, so no split-off energy is given."]}, "run_times": {"this_property": ["r²SCAN single point, 2 runs (5 atoms): 4 s (100 k-points) and 6 s (432 k-points) on 4 vCPUs (Intel Xeon).", "r²SCAN single point with band energies, 2 runs (5 atoms, 100 k-points): 4 s (bands at 24 k-points) and 7 s (bands at 81 k-points) on 4 vCPUs.", "r²SCAN+SOC single point with band energies (5 atoms, 100 k-points, with a search for the band edges over many further k-points): 5 s on 16 vCPUs (AMD EPYC).", "Together these used 2.7 vCPU-minutes."]}}